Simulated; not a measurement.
{"formula": "SrGeSe3", "space_group": "C2/m", "property": "electric field gradients and quadrupole couplings", "method": {"name": "r²SCAN+rVV10", "program": "dft", "known_error": "In our tests on 74 crystals, 83 quadrupole couplings of various elements lay typically 10% from the measured ones, and within 25% four times in five, though small ones can be far off."}, "notes": ["The gradients are for atoms at rest. Vzz is the tensor's principal value of largest size. A coupling is the size of eQVzz/h, for the isotope's tabulated quadrupole moment Q (Stone, IAEA, INDC(NDS)-0833, 2021). A site's number counts its element's sites in the structure's order.", "The remaining notes are on the crystal's structure and ground state.", "The gap in r²SCAN+rVV10 is typically 20 to 30% too narrow, by our tests."], "caution": "Some of these results are doubtful; see the notes after them.", "values": {"sites": {"Sr": {"Vzz_1e21_V_per_m2": 3.89, "asymmetry": 0.0, "isotope": "87Sr", "quadrupole_coupling_size_MHz": 28.7, "highest_NQR_line_MHz": 4.78}, "Ge": {"Vzz_1e21_V_per_m2": -6.31, "asymmetry": 0.93, "Vzz_axis": "at 29° to its shortest bond (to Se)", "isotope": "73Ge", "quadrupole_coupling_size_MHz": 29.9, "highest_NQR_line_MHz": 4.62}, "Se1": {"Vzz_1e21_V_per_m2": -35.5, "asymmetry": 0.46}, "Se2": {"Vzz_1e21_V_per_m2": 37.4, "asymmetry": 0.17}}}, "structure": {"cell": {"a": 12.201, "b": 9.441, "c": 4.78, "beta": 92.18}, "sites": [["Sr", "4i", 0.2093, 0, 0.7664], ["Ge", "4g", 0, 0.3249, 0], ["Se", "4i", 0.3961, 0, 0.247], ["Se", "8j", 0.1356, 0.2067, 0.2558]], "relaxed_in": "r²SCAN+rVV10", "starting_structure": "a calculated one from the Alexandria database"}, "ground_state": {"method": "r²SCAN+rVV10", "program": "dft", "energy_above_hull_meV_per_atom": 63, "magnetic_order": "none"}, "notes_on_the_results": {"notes": ["By Löwdin's projections, Ge's p orbital along the axis of Vzz holds 0.78 electrons, and the two across it 0.74 each on average. These counts move charge from anions to cations, so they compare only between sites with like neighbours, and to about 0.03 electron. In our tests an imbalance of under 0.2 electron followed the gradient poorly.", "Where the asymmetry is near 1, Vzz's sign and axis say little."]}, "run_times": {"this_property": ["r²SCAN+rVV10 single point with electric field gradients (10 atoms, 147 k-points): 10 s on 16 vCPUs (AMD EPYC).", "r²SCAN+rVV10 single point (10 atoms, 147 k-points): 12 s on 16 vCPUs (AMD EPYC).", "Together these used 5.9 vCPU-minutes."]}}